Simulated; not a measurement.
{"material": "amorphous Al₇₅Si₂₅ oxynitride with 50% N", "nominal_atomic_percent": {"Al": 32.61, "N": 28.26, "O": 28.26, "Si": 10.87}, "how_its_cells_were_made": "The learned potential PET-MAD-S 1.6 cooled 6 melts of about 100 atoms (starting temperature 3700 to 4300 K) at 82 to 94 K/ps, with its pressure corrected to DFT's, to 45% of their starting temperature, and then to 300 K in a few ps. VASP, in r²SCAN+rVV10 without spin, then relaxed each glass's atoms and volume at 0 K. Springs kept the hot anions from pairing. So fast a quench leaves more disorder than a real glass has, and the composition may really crystallise or unmix.", "cell": "Number 2 of 6. One cell's values scatter about the glass's.", "atoms_in_the_cell": {"Al": 32, "N": 28, "O": 28, "Si": 11}, "structure": {"method": "A learned potential's quench, last relaxed in r²SCAN+rVV10 by our DFT code.", "cubic_cell_side_angstrom": 10.204, "positions_angstrom": {"Al": [[8.75, 2.61, 5.96], [4.24, 6.67, 10.11], [3.21, 9.33, 1.18], [2.92, 3.9, 4.77], [8.13, 3.87, 2.23], [0.43, 5.45, 9.78], [9.42, 9.63, 5.6], [1.14, 1.07, 4.97], [5.85, 4.42, 9.92], [5.51, 4.84, 2.6], [5.12, 10.14, 9.71], [6.35, 1.79, 1.26], [7.73, 6.84, 9.52], [9.46, 5.13, 7.5], [9.1, 6.59, 2.05], [0.81, 2.96, 2.65], [2.9, 4.57, 1.68], [6.11, 2.47, 4.17], [4.01, 6.75, 3.58], [0.29, 5.61, 4.41], [9.64, 2.68, 9.95], [0.3, 9.92, 0.32], [7.7, 7.34, 6.48], [6.9, 7.89, 3.55], [8.63, 0.95, 3.22], [7.64, 5.29, 4.84], [4.47, 9.6, 4.15], [5.27, 6.03, 7.72], [10.13, 0.78, 8.17], [0.16, 9.04, 3.02], [5.98, 3.92, 6.68], [2.41, 2.05, 10.13]], "N": [[2.66, 2.0, 4.83], [2.56, 4.35, 6.63], [1.75, 5.8, 0.82], [4.97, 4.19, 8.16], [9.16, 10.02, 1.58], [3.71, 4.94, 3.36], [0.75, 6.37, 8.12], [9.93, 1.13, 6.36], [6.42, 5.72, 6.28], [3.8, 0.9, 0.46], [3.96, 8.59, 9.74], [3.47, 6.54, 8.08], [0.42, 7.14, 2.94], [6.5, 2.67, 9.9], [4.92, 0.38, 5.62], [2.4, 2.72, 1.74], [2.09, 8.71, 7.17], [9.77, 4.09, 8.91], [6.05, 0.5, 8.23], [5.99, 6.31, 9.44], [1.02, 9.43, 4.69], [1.48, 6.59, 5.55], [9.17, 4.52, 5.74], [3.58, 8.11, 4.66], [1.42, 8.91, 1.31], [4.96, 3.09, 5.45], [5.17, 2.31, 2.56], [0.78, 1.35, 9.74]], "O": [[3.39, 7.48, 1.94], [9.75, 3.38, 1.43], [7.2, 9.05, 6.33], [7.77, 7.82, 1.99], [3.49, 1.93, 7.47], [4.93, 8.49, 7.29], [6.84, 4.67, 1.34], [1.21, 4.21, 3.82], [7.75, 1.82, 4.68], [8.61, 1.4, 8.95], [9.56, 8.24, 6.64], [6.42, 10.19, 0.87], [5.75, 6.57, 3.2], [6.8, 4.12, 3.77], [7.35, 2.78, 7.19], [8.9, 5.22, 3.15], [6.0, 9.31, 3.43], [4.42, 5.01, 0.81], [2.63, 3.55, 9.3], [3.48, 0.09, 2.78], [8.0, 7.06, 4.71], [9.16, 6.3, 0.33], [0.1, 9.23, 8.84], [8.32, 6.48, 7.91], [8.77, 9.55, 3.99], [0.1, 1.62, 3.55], [7.78, 2.11, 2.21], [7.82, 8.57, 9.74]], "Si": [[5.83, 9.79, 6.82], [2.12, 5.92, 7.05], [3.98, 1.76, 5.89], [1.67, 7.23, 1.72], [7.04, 1.84, 8.56], [2.07, 8.22, 5.38], [0.56, 8.06, 7.74], [3.72, 1.61, 2.1], [3.5, 8.25, 8.07], [7.79, 9.21, 0.99], [3.41, 3.54, 7.89]]}}, "density": {"method": "The volume that VASP's r²SCAN+rVV10 gave after the learned potential's quench.", "known_error": "It was 4% from the measured density (root mean square) in 45 oxide glasses and dense films.", "g_per_cm3": 3.15}, "thermal_conductivity": {"method": "Calculated by the harmonic theory of Allen and Feldman, in r²SCAN+rVV10 without spin, by our plane-wave PAW DFT code. That relaxed the cell's atoms again at its volume, to 0.003 eV/Å, and found its force constants by perturbation theory, at 500 eV and Γ. They were interpolated to 4×4×4 wavevectors, with the long-ranged forces of the Born charges. A mode's diffusivity sums its couplings to the others by the heat flux, and we gave that sum's delta function a Gaussian's standard deviation of 1.7 meV, which is four spacings of the lower half of the modes. The modes have Bose–Einstein statistics, and the structure is frozen at every temperature. Anharmonicity, the long free paths of sound waves, any electrons' heat and a film's interfaces are left out.", "known_error": "It usually reads low, and it failed its check on films. For about 55 bulk oxide glasses at room temperature, it gave a median 0.8 of the measured value, and 0.65 to 1.1 for eight in ten. About a quarter of those were measured as diffusivities, which we multiplied by our own heat capacities. For 19 oxide and nitride films the median was 0.8 too, but that range was 0.5 to 1.6, and it predicted the changes between one laboratory's films no better than assuming none. In–Zn and In–Ga–Zn oxides read 0.45 to 0.75, and no oxide of Hf or Zr could be checked. Other temperatures are nearly unchecked, and the cold values can be much lower still, as Si₃N₄'s was at 100 K.", "cautions": ["Some of these results are doubtful; see the notes after them."], "at_300_k_w_per_m_k": 1.49, "along_x_y_and_z_at_300_k_w_per_m_k": [1.48, 1.53, 1.45], "by_temperature_w_per_m_k": {"100 K": 0.541, "150 K": 0.883, "200 K": 1.15, "250 K": 1.34, "300 K": 1.49, "400 K": 1.68, "500 K": 1.79, "600 K": 1.86}, "notes_on_the_results": {"cautions": ["In this cell, halving or doubling the Gaussian changes the value at 100 K by 10%."]}}, "dielectric_response": {"method": "Perturbation theory in r²SCAN+rVV10 by our DFT code, on a shifted 2×2×2 mesh, with the ions' part from the harmonic modes at Γ. One soft mode can dominate that part in a cell.", "known_error": "These weren't themselves checked against measurements. In 356 oxide cells both constants were a median 2% above those of a method in VASP, whose static constant erred by about 25% against measured oxides. That one was 1.6 to 1.8 times too high for five of nine films with much La or Zr, and only 0.4 to 0.6 of the four highest measured constants, those of Nb₂O₅, SrTa₂O₆, LaLuO₃ and a bismuth borate.", "electronic_dielectric_constant": 3.57, "static_dielectric_constant": 10.2, "mean_born_charges_e": {"Al": 2.77, "N": -2.33, "O": -2.04, "Si": 3.08}}, "run_times": ["r²SCAN+rVV10 relaxation, perturbation theory with a field and Allen–Feldman sums in our DFT code (99 atoms): 305 s on 16 vCPUs (AMD EPYC)."]}